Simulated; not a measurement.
{"formula": "La4Co2Ni", "space_group": "I-42d", "property": "Bader charges", "method": {"name": "r²SCAN, with Bader's analysis of the density", "program": "our DFT code", "known_error": "In our tests on over 100 crystals, our DFT code's and VASP's mean charges of an element differed by 0.01 e in the median, and by about 0.3 e at most, in perchlorates, where our DFT code's match a calculation with all the electrons."}, "notes": ["A Bader charge is not an oxidation state: in a salt it's usually smaller, and in an alloy it also counts how the atoms share the space.", "Our own script averages the atoms' charges, and gives any maximum of the density on a bond between two like atoms of a non-metal or metalloid to those atoms.", "Electrons between the atoms, as in an electride, count as an atom's unless the density has a maximum there.", "The remaining notes are on the crystal's structure and ground state.", "r²SCAN puts the magnetic metals Cr, Fe and Co too low in energy beside many of their compounds, so one that has been made can seem unstable, most of all where that element is among its competing phases."], "values": {"mean_charges_e": {"La": 1.0, "Co": -1.37, "Ni": -1.26}, "mean_basin_volumes_Å3": {"La": 24.4, "Co": 23.5, "Ni": 23.9}}, "structure": {"cell": {"a": 8.901, "c": 8.51}, "sites": [["La", "16e", 0.0531, 0.1974, 0.3313], ["Co", "8d", 0.3663, 0.25, 0.125], ["Ni", "4a", 0, 0, 0]], "relaxed_in": "r²SCAN", "starting_structure": "a calculated one from the Alexandria database"}, "ground_state": {"method": "r²SCAN", "program": "our DFT code", "energy_above_hull_meV_per_atom": 134, "magnetic_order": "none"}, "run_times": {"this_property": ["Our DFT code, r²SCAN single point with Bader charges (14 atoms, 256 k-points): 75 s on 4 vCPUs (AMD EPYC)."]}}